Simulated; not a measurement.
{"formula": "CsNbBr6", "space_group": "C2/c", "property": "relaxed structure and formation energy", "method": {"name": "r²SCAN+rVV10", "program": "dft"}, "notes": ["A learned potential took the relaxation's first steps, and DFT finished it. No distortion of lower symmetry was looked for, except any that an order of spins or orbitals brings, so the crystal may be unstable against one.", "The hull is built from a list of measured and predicted phases of these elements, in the same method. Most of those were relaxed by a learned potential and then loosely by DFT, which in a few left the potential's cell as it was.", "In our tests the cohesive energies of 22 transition metals missed by 0.4 eV per atom on average, and a compound carries its elements' errors in proportion.", "A label such as Br1 counts that element's sites, in the structure's order.", "The formation energy is relative to bcc Cs, bcc Nb and solid Br₂.", "Our list of phases has no other structure of this formula, so none was compared.", "The gap of a halide in r²SCAN+rVV10 is typically 25 to 35% too narrow, by our tests."], "structure": {"cell": {"a": 12.639, "b": 6.553, "c": 12.782, "beta": 101.41}, "sites": [["Cs", "4e", 0, 0.0955, 0.25], ["Nb", "4c", 0.25, 0.25, 0], ["Br", "8f", 0.0762, 0.4002, 0.8956], ["Br", "8f", 0.1486, 0.0655, 0.5365], ["Br", "8f", 0.2136, 0.4148, 0.1684]], "relaxed_in": "r²SCAN+rVV10", "before_relaxation": {"source": "a calculated one from the Alexandria database", "space_group": "C2/c", "cell": {"a": 13.102, "b": 7.016, "c": 13.304, "beta": 101.93}, "sites": [["Cs", "4e", 0, 0.0955, 0.25], ["Nb", "4c", 0.25, 0.25, 0], ["Br", "8f", 0.0806, 0.3882, 0.896], ["Br", "8f", 0.1521, 0.0484, 0.5351], ["Br", "8f", 0.213, 0.4058, 0.1622]]}}, "values": {"formation_energy_eV_per_atom": -1.329, "energy_above_hull_meV_per_atom": 0, "cohesive_energy_eV_per_atom": 3.38, "band_gap_eV": 1.75, "gap_is_direct": false, "least_direct_gap_eV": 1.77, "density_g_per_cm3": 4.51, "volume_Å3_per_atom": 32.43, "magnetic_order": "none", "dimensions_of_bonding": 3, "is_polar": false, "nearest_neighbours_Å": {"Nb–Br": 2.52, "Cs–Br": 3.72}, "neighbours": {"Cs": "12 Br at 3.72 to 3.82 Å [CsBr₁₂ anticuboctahedron]", "Nb": "6 Br (2 at 2.52 and 4 at 2.53 Å) [NbBr₆ octahedron]", "Br1": "1 Nb at 2.53 Å and 2 Cs at 3.77 and 3.82 Å", "Br2": "1 Nb at 2.52 Å and 2 Cs at 3.76 and 3.78 Å", "Br3": "1 Nb at 2.53 Å and 2 Cs at 3.72 and 3.75 Å"}, "lowest_mixture_of_other_formulas": [{"formula": "NbBr5", "space_group": "Pnma", "share_of_atoms": 0.45, "formation_energy_eV_per_atom": -1.008, "structure_is_from": "the Materials Project"}, {"formula": "Cs2NbBr6", "space_group": "Fm-3m", "share_of_atoms": 0.45, "formation_energy_eV_per_atom": -1.593, "structure_is_from": "Alexandria"}, {"formula": "CsBr3", "space_group": "Pnma", "share_of_atoms": 0.1, "formation_energy_eV_per_atom": -1.102, "structure_is_from": "the Materials Project"}], "energy_above_that_mixture_meV_per_atom": -49}, "notes_on_the_results": {"notes": ["The relaxed crystal is itself among the listed phases, one from Alexandria.", "No moments survive from a start with parallel spins.", "The band gap is indirect, from Γ to the zone-boundary point k = (0.5, 0.5, −0.5). The least direct gap lies at Γ. Here k is in the reciprocal axes of the conventional cell."], "on_the_method": {"known_error": "On compounds with a large volume per atom in our tests, it missed measured formation enthalpies by 0.06 eV per atom and volumes by 1.7% on average. Its competing phases and elements may have used any of our builds. Put on one zero, their energies agreed within 0.13 meV per atom in nine of ten, but about one magnetic run in fifty ended in another state."}}, "run_times": {"relaxation_and_ground_state": ["The learned potential PET-MAD, first guess at the structure, which DFT may not use (16 atoms): 15 s on 4 vCPUs (AMD EPYC).", "r²SCAN+rVV10 single point, 2 runs (16 atoms): 9 s (72 k-points) and 11 s (24 k-points, spin-polarised) on 16 vCPUs (Intel Xeon).", "r²SCAN+rVV10 relaxation (16 atoms, 24 k-points, 5 steps): 19 s on 16 vCPUs (Intel Xeon).", "r²SCAN+rVV10 single point with band energies, 2 runs (16 atoms, 24 k-points): 14 s (bands at 63 k-points) and 19 s (bands at 28 k-points) on 16 vCPUs (Intel Xeon).", "Together these used 20 vCPU-minutes."]}}